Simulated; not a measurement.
{"stack_from_the_bottom_up": "Mo(110) | TaSi2(0001)", "subject": "The electrical resistance and the adhesion of a clean, sharp join of two conductors, as at the floor of a via in a chip's wiring.", "series": ["Sharp joins with Mo(110) (what changes is the other conductor, and with it the match of the lattices)", "Sharp joins with TaSi2(0001) (what changes is the other conductor, and with it the match of the lattices)"], "method": {"structure": "Plane-wave PAW r²SCAN in our DFT code, at 0 K, with a smooth cutoff centred on 450 eV and no spin–orbit coupling. The slab has 115 atoms and 78 Å², with vacuum beyond it and a dipole correction. Its crystals share one plane lattice, at which each bulk was relaxed along the normal. Each lead's outer planes keep that bulk's spacing, and the upper ones move as one block. The rest was relaxed with 12 k-points in the plane and 0.2 eV of Gaussian smearing, without spin.", "search": "The learned potentials PET-MAD-XS and PET-MAD proposed forms, in 360 relaxations and short anneals. Those varied each crystal's translation and twin, and the number of each lead's atoms at its face (by whole formula units), which come from or go to its bulk. 2 of 2 independent searches ended within 0.01 J/m² of PET-MAD's lowest. r²SCAN relaxed 4 forms, and the lowest that kept both leads' crystals whole is given. The faces, their terminations and orientation, and the repeat were chosen, and not searched. The interfaces were kept sharp, so mixing and reaction weren't tried.", "resistance": "Landauer transmission at zero bias between two semi-infinite perfect crystals, from plane-wave PAW DFT in our DFT code, in r²SCAN, PBEsol, LAK (the meta-GGA of Lebeda, Aschebrock and Kümmel) and PBEsol+SOC (with spin–orbit coupling), all on one structure. The junction's potential comes from a slab of 278 atoms, with about 15 Å or more of each crystal, k-points that span 38 Å or more, a Gaussian smearing of 0.1 eV and no search for lower electronic states. Each crystal's potential comes from a bulk run of its own. The plane waves fade out smoothly around 450 eV in r²SCAN, 300 eV in PBEsol, 570 eV in LAK and 300 eV in PBEsol+SOC. The conductance per area, G, is averaged over the electrons' energies at 300 K, with the atoms at rest, and is summed over 62 inequivalent k-points in r²SCAN, on a fixed mesh of 12×10. With G₁ and G₂ the perfect crystals' ballistic conductances, the specific resistance is 1/G − (1/G₁ + 1/G₂)/2, a formula that takes the arriving electrons' directions to be randomised. 1 fΩ m² is 10⁻¹⁵ Ω m².", "adhesion": "The work of adhesion parts two materials. A bare lead is left with a perfect, pure face, for which any atoms come from or go to its bulk. Each half keeps the stack's plane lattice, and was shaken and relaxed by r²SCAN, with no search for reconstructions. The energies are single points with 24 k-points and 0.15 eV of smearing, extrapolated to none, each with a search for lower electronic states, which tries other magnetic orders in r²SCAN only. PBEsol and RPBE use r²SCAN's structures, scaled evenly to their own mean volume of the two leads."}, "checks_and_errors": {"resistance": "This method missed its lab check. On sharp joins of 27 pairs of elemental metals, the main method differed from the resistances measured in cold, mostly sputtered multilayers by a factor of 1.8 on average, with 16 too high, and several off by over threefold. A magnet counted by a quarter of the sum of its two spins' resistances. Without the 4 pairs that mix most in those samples the mean factor was 1.6. Where two pairs' measurements differ by over 75%, it ordered them rightly 83% of the time. Through a layer of h-BN it was many orders of magnitude under the one measurement, whose transferred sheet may not have been in clean contact. We found no usable measurement for a conducting liner, a residue or a compound's join. As a second code, SIESTA with TBtrans repeated 88 of our smaller junctions in PBEsol, on the same structures and by the same formula. Of those, 53 had a liner or residue, and 81 were drawn at random. It gave no result on 2 more. It hadn't finished 2 more. Our DFT code's whole resistance differed from SIESTA's by a median 1.9%, and by at most 17%.", "adhesion": "Works of adhesion missed our lab check, on 12 similar pairs, nearly all with Cu. Clean cells at 0 K differed from the measurements, most of which were made hot, by 99% of their size on average (10 too high).", "our_tests_of_these_stacks": "In 12 stacks, longer leads with refined k-points moved the resistance by under 4%, but by 9% through graphene. In eight, denser k-points moved the work by under 1%. Relaxing 4 Å more of each lead moved the work by up to 3%, and the resistance by up to 4% in six joins and by 5, 9 and 21% through three crystalline films. In 12 joins drawn at random, a search of twice the effort from another seed found a form over 0.01 J/m² lower once, by 0.02 J/m². Another orientation can change both values far more. ", "limits": "A real join is often rough, mixed or contaminated. A small repeat has no widely spaced misfit dislocations, and fixes the crystals' orientation and strain."}, "layers_in_r²SCAN": {"lower Mo": {"crystal": "bcc", "surface_cells": 11, "principal_strains_in_the_plane_percent": [2.2, -1.0], "strain_along_the_normal_percent": -0.6}, "upper TaSi2": {"crystal": "C40", "surface_cells": 4, "principal_strains_in_the_plane_percent": [1.0, -2.2], "strain_along_the_normal_percent": 0.2, "least_angle_between_its_closest_rows_and_those_of_the_crystal_below_deg": 11}, "atoms_added_to_the_lower_and_the_upper_lead's_perfect_face": [0, 0]}, "resistance": {"by_method": {"r²SCAN": {"specific_resistance_fOhm_m2": 2.38, "conductance_per_fOhm_m2": 0.2347, "perfect_crystal's_ballistic_conductance_per_fOhm_m2": {"lower Mo": 1.15, "upper TaSi2": 0.345}, "percent_of_channels_reflected": {"lower Mo": 79.6, "upper TaSi2": 31.9}, "percent_that_must_reflect_for_want_of_a_channel_at_the_same_wavevector_of_this_cell": {"lower Mo": 70.0, "upper TaSi2": 0.0}, "change_in_the_resistance_on_every_other_k_point_percent": -1.5}, "PBEsol": {"specific_resistance_fOhm_m2": 2.29, "conductance_per_fOhm_m2": 0.2421, "perfect_crystal's_ballistic_conductance_per_fOhm_m2": {"lower Mo": 1.19, "upper TaSi2": 0.351}, "percent_of_channels_reflected": {"lower Mo": 79.7, "upper TaSi2": 31.0}, "percent_that_must_reflect_for_want_of_a_channel_at_the_same_wavevector_of_this_cell": {"lower Mo": 70.0, "upper TaSi2": 0.0}, "change_in_the_resistance_on_every_other_k_point_percent": -1.0}, "LAK": {"specific_resistance_fOhm_m2": 2.49, "conductance_per_fOhm_m2": 0.2264, "perfect_crystal's_ballistic_conductance_per_fOhm_m2": {"lower Mo": 1.1, "upper TaSi2": 0.34}, "percent_of_channels_reflected": {"lower Mo": 79.4, "upper TaSi2": 33.4}, "percent_that_must_reflect_for_want_of_a_channel_at_the_same_wavevector_of_this_cell": {"lower Mo": 69.0, "upper TaSi2": 0.0}, "change_in_the_resistance_on_every_other_k_point_percent": -1.3}, "PBEsol+SOC": {"specific_resistance_fOhm_m2": 2.4, "conductance_per_fOhm_m2": 0.2327, "perfect_crystal's_ballistic_conductance_per_fOhm_m2": {"lower Mo": 1.18, "upper TaSi2": 0.341}, "percent_of_channels_reflected": {"lower Mo": 80.2, "upper TaSi2": 31.7}, "percent_that_must_reflect_for_want_of_a_channel_at_the_same_wavevector_of_this_cell": {"lower Mo": 71.0, "upper TaSi2": 0.0}, "change_in_the_resistance_on_every_other_k_point_percent": -0.5}}, "range_across_methods_as_percent_of_their_mean": 8.5, "what_it_adds_to_a_via_of_10_by_10_nm_in_r²SCAN_ohm": 23.8, "specific_resistance_if_the_join_scattered_every_electron_at_random_from_r²SCAN's_leads_fOhm_m2": 1.89}, "adhesion": {"lower Mo | upper TaSi2": {"work_of_adhesion_J_m2": {"r²SCAN": 4.41, "PBEsol": 4.65, "RPBE": 3.82}, "work_functions_of_the_parted_faces_in_r²SCAN_eV": {"lower half": 4.49, "upper half": 4.21}}}, "with_copper_for_comparison": {"Cu(111) | Mo(110)": {"specific_resistance_fOhm_m2": {"r²SCAN": 1.46, "PBEsol": 1.39, "LAK": 1.53}, "work_of_adhesion_J_m2": {"r²SCAN": 3.58, "PBEsol": 3.82, "RPBE": 2.85}}, "Cu(111) | TaSi2(0001)": {"specific_resistance_fOhm_m2": {"r²SCAN": 3.17, "PBEsol": 3.18, "LAK": 3.18, "PBEsol+SOC": 3.11}, "work_of_adhesion_J_m2": {"r²SCAN": 2.81, "PBEsol": 3.08, "RPBE": 2.2}}}, "bonds_and_charges_in_r²SCAN": {"lower Mo | upper TaSi2": {"spacing_of_the_two_first_layers_A": 2.29, "their_ranges_of_heights_A": [0.14, 0.29], "pairs_of_the_two_materials": {"Mo-Si": {"shortest_A": 2.46, "within_3.07_A": {"per_nm2": 23.0, "mean_A": 2.68}}, "Mo-Ta": {"shortest_A": 2.66, "within_3.48_A": {"per_nm2": 17.9, "mean_A": 3.06}}}, "atoms_at_the_interface": {"lower Mo": {"Mo": {"atoms": 11, "mean_bader_charge_e": 0.05}}, "upper TaSi2": {"Ta": {"atoms": 4, "mean_bader_charge_e": 0.84}, "Si": {"atoms": 8, "mean_bader_charge_e": -0.5}}}}, "the leads' deeper relaxed planes": {"lower Mo": {"Mo": {"atoms": 22, "mean_bader_charge_e": 0.01}}, "upper TaSi2": {"Ta": {"atoms": 8, "mean_bader_charge_e": 0.94}, "Si": {"atoms": 16, "mean_bader_charge_e": -0.47}}}, "net_bader_charge_e_per_nm2": {"lower Mo": 0.8, "upper TaSi2": -0.8}}, "structure": {"about": "The relaxed slab. Its first 22 atoms and its next 24 are perfect crystal, which the lower and the upper lead continue.", "cell_A": [[8.2296, 0.0, 0.0], [0.3032, 9.493, 0.0], [0.0, 0.0, 33.0]], "atoms_A": [["Mo", 6.04, 1.726, 8.714], ["Mo", 6.871, 4.315, 8.714], ["Mo", 7.702, 6.904, 8.714], ["Mo", 0.0, 0.0, 8.714], ["Mo", 0.831, 2.589, 8.714], ["Mo", 1.662, 5.178, 8.714], ["Mo", 2.493, 7.767, 8.714], ["Mo", 3.02, 0.863, 8.714], ["Mo", 3.851, 3.452, 8.714], ["Mo", 4.682, 6.041, 8.714], ["Mo", 5.513, 8.63, 8.714], ["Mo", 7.55, 2.158, 6.5], ["Mo", 0.152, 4.747, 6.5], ["Mo", 0.982, 7.336, 6.5], ["Mo", 1.51, 0.432, 6.5], ["Mo", 2.341, 3.021, 6.5], ["Mo", 3.172, 5.61, 6.5], ["Mo", 4.003, 8.199, 6.5], ["Mo", 4.53, 1.294, 6.5], ["Mo", 5.361, 3.884, 6.5], ["Mo", 6.192, 6.473, 6.5], ["Mo", 7.023, 9.062, 6.5], ["Ta", 1.242, 3.879, 24.265], ["Ta", 1.394, 8.626, 24.265], ["Ta", 5.281, 1.506, 24.265], ["Ta", 5.433, 6.253, 24.265], ["Si", 8.15, 6.31, 24.262], ["Si", 7.998, 1.564, 24.262], ["Si", 3.959, 3.937, 24.262], ["Si", 4.111, 8.683, 24.262], ["Si", 2.565, 1.449, 24.262], ["Si", 2.716, 6.195, 24.262], ["Si", 6.907, 8.568, 24.262], ["Si", 6.755, 3.822, 24.262], ["Ta", 7.453, 5.066, 26.441], ["Ta", 7.301, 0.319, 26.441], ["Ta", 3.262, 2.693, 26.441], ["Ta", 3.414, 7.439, 26.441], ["Si", 0.452, 2.683, 26.446], ["Si", 0.604, 7.429, 26.446], ["Si", 4.491, 0.31, 26.446], ["Si", 4.643, 5.056, 26.446], ["Si", 2.032, 5.076, 26.446], ["Si", 1.881, 0.329, 26.446], ["Si", 6.071, 2.702, 26.446], ["Si", 6.223, 7.449, 26.446], ["Mo", 1.453, 0.454, 15.359], ["Mo", 2.338, 3.006, 15.279], ["Mo", 3.245, 5.528, 15.421], ["Mo", 3.999, 8.117, 15.349], ["Mo", 4.386, 1.207, 15.299], ["Mo", 5.36, 3.884, 15.423], ["Mo", 6.333, 6.562, 15.303], ["Mo", 7.028, 9.146, 15.35], ["Mo", 7.476, 2.241, 15.422], ["Mo", 0.153, 4.763, 15.28], ["Mo", 1.04, 7.314, 15.36], ["Mo", 3.005, 0.838, 13.122], ["Mo", 3.85, 3.445, 13.135], ["Mo", 4.7, 6.028, 13.16], ["Mo", 5.513, 8.63, 13.138], ["Mo", 6.022, 1.739, 13.159], ["Mo", 6.872, 4.322, 13.136], ["Mo", 7.717, 6.928, 13.122], ["Mo", 0.004, 0.015, 13.167], ["Mo", 0.817, 2.6, 13.128], ["Mo", 1.675, 5.166, 13.128], ["Mo", 2.489, 7.751, 13.167], ["Mo", 4.529, 1.291, 10.931], ["Mo", 5.361, 3.884, 10.934], ["Mo", 6.193, 6.478, 10.931], ["Mo", 7.018, 9.077, 10.934], ["Mo", 7.545, 2.163, 10.935], ["Mo", 0.153, 4.752, 10.924], ["Mo", 0.983, 7.34, 10.936], ["Mo", 1.509, 0.429, 10.935], ["Mo", 2.34, 3.017, 10.924], ["Mo", 3.177, 5.606, 10.935], ["Mo", 4.007, 8.185, 10.934], ["Ta", 1.242, 3.879, 17.706], ["Ta", 1.394, 8.628, 17.759], ["Ta", 5.428, 1.496, 17.727], ["Ta", 5.288, 6.261, 17.725], ["Si", 8.068, 6.259, 17.474], ["Si", 8.156, 1.432, 17.666], ["Si", 3.935, 3.83, 17.494], ["Si", 4.215, 8.745, 17.718], ["Si", 2.649, 1.5, 17.473], ["Si", 2.559, 6.329, 17.666], ["Si", 6.801, 8.506, 17.713], ["Si", 6.779, 3.926, 17.499], ["Ta", 7.45, 5.057, 19.804], ["Ta", 7.309, 0.313, 19.878], ["Ta", 3.266, 2.702, 19.804], ["Ta", 3.407, 7.446, 19.879], ["Si", 0.454, 2.676, 19.854], ["Si", 0.563, 7.423, 19.875], ["Si", 4.505, 0.344, 19.885], ["Si", 4.623, 5.036, 19.851], ["Si", 2.032, 5.084, 19.853], ["Si", 1.922, 0.336, 19.875], ["Si", 6.093, 2.724, 19.85], ["Si", 6.21, 7.415, 19.885], ["Ta", 1.166, 1.516, 22.071], ["Ta", 1.32, 6.243, 22.071], ["Ta", 5.51, 8.626, 22.072], ["Ta", 5.358, 3.879, 22.069], ["Si", 8.066, 3.84, 22.057], ["Si", 8.22, 8.572, 22.075], ["Si", 3.876, 1.476, 22.068], ["Si", 4.028, 6.198, 22.072], ["Si", 2.65, 3.918, 22.057], ["Si", 2.799, 8.68, 22.075], ["Si", 6.688, 1.56, 22.072], ["Si", 6.84, 6.283, 22.068]]}, "run_times": ["r²SCAN relaxation of a bulk crystal, in our DFT code (1 atoms): 4 s on 8 vCPUs (AMD EPYC).", "r²SCAN relaxation of a bulk crystal, in our DFT code (9 atoms): 10 s on 16 vCPUs (AMD EPYC).", "r²SCAN relaxation of the bulk crystals on their common plane lattice, in our DFT code (9 atoms): 101 s on 16 vCPUs (AMD EPYC).", "search for the stack's forms with the learned potentials PET-MAD-XS and PET-MAD, 2 runs (115 atoms): 408 to 611 s each on 16 vCPUs (AMD EPYC).", "r²SCAN relaxation of the stack, in our DFT code, 4 runs (114 to 115 atoms): 753 to 1,735 s each on 16 vCPUs (AMD EPYC, Intel Xeon).", "r²SCAN single point of a strained bulk crystal, in our DFT code (1 atoms): 91 s on 16 vCPUs (Intel Xeon).", "r²SCAN single point, in our DFT code (115 atoms): 61 s on one H100.", "r²SCAN relaxation of one of the parted halves, in our DFT code, 2 runs (55 to 60 atoms): 176 to 197 s each on 16 vCPUs (Intel Xeon).", "r²SCAN single point, in our DFT code, 2 runs (55 to 60 atoms): 523 to 805 s each on 16 vCPUs (AMD EPYC, Intel Xeon).", "PBEsol relaxation of a bulk crystal, in our DFT code (1 atoms): 6 s on 8 vCPUs (AMD EPYC).", "PBEsol relaxation of a bulk crystal, in our DFT code (9 atoms): 11 s on 16 vCPUs (AMD EPYC).", "PBEsol single point, in our DFT code, 2 runs (55 to 60 atoms): 460 to 468 s each on 16 vCPUs (AMD EPYC).", "RPBE relaxation of a bulk crystal, in our DFT code (1 atoms): 6 s on 8 vCPUs (AMD EPYC).", "RPBE relaxation of a bulk crystal, in our DFT code (9 atoms): 15 s on 16 vCPUs (AMD EPYC).", "RPBE single point, in our DFT code, 2 runs (55 to 60 atoms): 349 to 628 s each on 16 vCPUs (AMD EPYC, Intel Xeon).", "PBEsol single point, in our DFT code (115 atoms): 32 s on one H100.", "RPBE single point, in our DFT code (115 atoms): 31 s on one H100.", "r²SCAN transmission in our DFT code (278 atoms): 127 s on one H100.", "PBEsol transmission in our DFT code (278 atoms): 120 s on one H100.", "LAK transmission in our DFT code (278 atoms): 167 s on one H100.", "PBEsol+SOC transmission in our DFT code (278 atoms): 591 s on one H100."]}